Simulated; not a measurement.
{"formula": "Sr3Ni4Sn4", "space_group": "Immm", "property": "Mössbauer parameters", "of": {"nucleus": "119Sn"}, "method": {"name": "r²SCAN", "program": "dft", "known_error": "In our tests its isomer shifts missed 27 measured ones by 0.12 mm/s on average, and its splittings were typically a quarter off, and too large for tin(II)."}, "notes": ["The parameters are for atoms at rest. Velocities are for the γ ray of 23.87 keV. The splitting has the sign of eQVzz, for the excited level's tabulated quadrupole moment Q of −132 mb (Stone, IAEA, INDC(NDS)-0833, 2021). A site's number counts its element's sites in the structure's order.", "The isomer shift is against CaSnO₃ or SnO₂, from the density at the nucleus by a straight line that is fitted to the measured shifts of 27 sites. How well it ranks similar crystals hasn't been tested.", "Spin–orbit coupling is left out, which can move the gradients at and beside Sn. In our tests it moved some heavy elements' by next to nothing, and Bi's in Bi₂Se₃ by over half."], "caution": "The crystal's structure or ground state is in some doubt; see the notes after the results.", "values": {"sites": {"Sn1": {"isomer_shift_mm_per_s": 1.94, "quadrupole_splitting_mm_per_s": 0.97, "Vzz_1e21_V_per_m2": -11.5, "asymmetry": 0.36, "Vzz_axis": "along a"}, "Sn2": {"isomer_shift_mm_per_s": 1.77, "quadrupole_splitting_mm_per_s": -0.21, "Vzz_1e21_V_per_m2": 2.47, "asymmetry": 0.46, "Vzz_axis": "along a"}}, "mean_isomer_shift_mm_per_s": 1.85}, "structure": {"cell": {"a": 4.443, "b": 4.595, "c": 25.491}, "sites": [["Sr", "2a", 0, 0, 0], ["Sr", "4j", 0.5, 0, 0.1521], ["Ni", "4i", 0, 0, 0.2474], ["Ni", "4j", 0.5, 0, 0.3969], ["Sn", "4i", 0, 0, 0.4435], ["Sn", "4j", 0.5, 0, 0.2967]], "relaxed_in": "r²SCAN", "starting_structure": "a guess, made by putting other elements into a known structure and scaling its cell"}, "ground_state": {"method": "r²SCAN", "program": "dft", "energy_above_hull_meV_per_atom": 92, "magnetic_order": "none"}, "notes_on_the_results": {"notes": ["At Sn2, a coarser mesh of k-points changes the quadrupole splitting by 0.03 mm/s.", "By Löwdin's projections, Sn1's valence shell holds 1.36 s and 3.05 p electrons, of which the p orbital along the axis of Vzz holds 1.07 electrons, and the two across it 0.99 each on average; Sn2's valence shell holds 1.40 s and 3.10 p electrons, of which the p orbital along the axis of Vzz holds 1.01 electrons, and the two across it 1.05 each on average. These counts move charge from anions to cations, so they compare only between sites with like neighbours, and to about 0.03 electron. In our tests an imbalance of under 0.2 electron followed the gradient poorly. In a few test crystals an s electron was worth about +3.6 mm/s of shift, and a p electron −0.4.", "The remaining notes are on the crystal's structure and ground state.", "Another structure of this formula, one from Alexandria in space group I-43m, lies 42 meV per atom below the crystal."]}, "run_times": {"this_property": ["r²SCAN single point with electric field gradients, 2 runs (11 atoms): 23 s (432 k-points) and 41 s (768 k-points) on 16 vCPUs (Intel Xeon).", "r²SCAN single point (11 atoms, 432 k-points): 41 s on 16 vCPUs (Intel Xeon).", "Together these used 28 vCPU-minutes."]}}